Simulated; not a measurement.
{"formula": "Ca12Al14O33", "space_group": "I-4", "property": "the gap and the moments in a hybrid functional", "method": {"name": "a hybrid functional, starting from the crystal as relaxed in r²SCAN", "program": "dft", "settings": {"hybrid": "r2SCANh"}, "run_in": "r²SCANh", "as_run": ["The DFT code calculated the crystal as relaxed in r²SCAN, with no atom moved, in r²SCANh, which has 10% exact exchange at every range, with the rest of exchange and correlation from r²SCAN."], "in_general": "Bands and any moments are made self-consistent in the hybrid from the ground state's magnetic order, with atoms held and without spin–orbit coupling. The less a crystal screens, the more exact exchange it needs. In our tests against 125 nonmagnetic solids' measured gaps, HSE06 was mostly nearer where PBE0 gave under 5 eV, which averaged 0.5 too wide. PBE0 was nearer above. Beyond 6.5 eV both fell short. The DFT code gives the levels and the moments, and our own scripts find the band edges among them.", "caveats": ["The real crystal has an extra oxide ion in a sixth of its cages, at random. This is an ordered model of it."]}, "notes": ["The DFT code calculated the crystal as relaxed in r²SCAN, with no atom moved, in r²SCANh, which has 10% exact exchange at every range, with the rest of exchange and correlation from r²SCAN."], "values": {"band_gap_by_r²SCANh_in_eV": 2.96}, "structure": {"cell": {"a": 12.002, "c": 11.903}, "sites": [["Ca", "4e", 0, 0, 0.3213], ["Ca", "4f", 0, 0.5, 0.5144], ["Ca", "8g", 0.1113, 0.2468, 0.1227], ["Ca", "8g", 0.1352, 0.7543, 0.6232], ["Al", "2a", 0, 0, 0], ["Al", "2c", 0, 0.5, 0.25], ["Al", "8g", 0.0165, 0.7692, 0.8567], ["Al", "8g", 0.0181, 0.7304, 0.3925], ["Al", "8g", 0.1259, 0.2504, 0.6256], ["O", "2b", 0, 0, 0.5], ["O", "8g", 0.0353, 0.192, 0.7232], ["O", "8g", 0.0373, 0.308, 0.5249], ["O", "8g", 0.058, 0.5972, 0.3411], ["O", "8g", 0.0594, 0.8932, 0.9207], ["O", "8g", 0.0675, 0.3181, 0.9364], ["O", "8g", 0.0691, 0.1938, 0.3068], ["O", "8g", 0.1473, 0.7114, 0.816], ["O", "8g", 0.1534, 0.7797, 0.4273]], "relaxed_in": "r²SCAN", "starting_structure": "a calculated one from the Alexandria database"}, "notes_on_the_results": {"notes": ["Band gap (r²SCANh): 2.96 eV, direct, at Γ. r²SCAN's own gap is 2.26 eV, and direct."]}, "run_times": {"this_calculation": ["r²SCANh single point with band energies (59 atoms, 16 k-points, bands at 2 k-points): 89 s on 32 vCPUs (Intel Xeon)."]}}